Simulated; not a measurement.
{"formula": "Na2HfGeSe4", "space_group": "P2/m", "property": "spin–orbit splittings at the band edges", "method": {"name": "r²SCAN with spin–orbit coupling", "program": "dft", "known_error": "In our tests on 11 semiconductors with no atom heavier than tellurium, r²SCAN's split-off energies were typically 5% under the measured ones (in Carrier and Wei, arXiv:cond-mat/0403409), while its gaps are usually too narrow, and its spin splittings have had only one test against measurement (Sakano et al., arXiv:1205.3005)."}, "notes": ["The bands, and so the gap, were made self-consistent with spin–orbit coupling, with no atom moved.", "The crystal has an inversion, which with time reversal keeps every level twofold, so no band's spins are split.", "Coordinates of k are in the reciprocal axes of the conventional cell."], "structure": {"cell": {"a": 6.963, "b": 3.947, "c": 7.165, "beta": 107.78}, "sites": [["Na", "1a", 0, 0, 0], ["Na", "1e", 0.5, 0.5, 0], ["Hf", "1f", 0, 0.5, 0.5], ["Ge", "1g", 0.5, 0, 0.5], ["Se", "2m", 0.2304, 0, 0.7174], ["Se", "2n", 0.246, 0.5, 0.28]], "relaxed_in": "r²SCAN", "starting_structure": "a calculated one from the Alexandria database"}, "values": {"r²SCAN_gap_without_the_coupling_eV": 0.56, "r²SCAN_gap_with_the_coupling_eV": 0.56, "valence_top_at": "zone-boundary point k = (0.5, 0, 0)", "conduction_bottom_at": "Γ", "valence_spin_splitting_meV": 0, "valence_spin_splitting_coefficient_α_eV_Å": 0, "conduction_spin_splitting_meV": 0, "conduction_spin_splitting_coefficient_α_eV_Å": 0}, "ground_state": {"method": "r²SCAN", "program": "dft", "energy_above_hull_meV_per_atom": 43, "magnetic_order": "none"}, "notes_on_the_results": {"notes": ["Without the coupling, neither edge is a threefold level that lies clear of the other bands, so no split-off energy is given.", "The remaining notes are on the crystal's structure and ground state.", "At its size, the gap in r²SCAN is typically 20 to 40% too narrow, by our tests, and can be under half the real one."]}, "run_times": {"this_property": ["r²SCAN+SOC single point with band energies (8 atoms, 80 k-points, with a search for the band edges over many further k-points): 10 s on 16 vCPUs (AMD EPYC)."]}}